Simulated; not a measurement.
{"formula": "KNa2LiH4", "space_group": "Cmcm", "property": "band gap", "method": {"name": "HSE06, without phonons or spin–orbit coupling, but for the values that name the coupling", "program": "dft", "known_error": "In our tests on crystals other than halides to which it gave 4 to 6 eV, HSE06 missed 14 measured band gaps by 0.4 eV on average, nearly always too narrow, and 28 edges of absorption by as much, either way."}, "notes": ["HSE06's band edges were sought on its k-mesh, at points where the ground state's bands lie at or near their edges, and where its own levels pointed to a narrower gap. So a place that symmetry doesn't fix is usually taken from those bands, and is only rough.", "Coordinates of k are in the reciprocal axes of the conventional cell."], "values": {"band_gap_eV": 4.8, "gap_type": "indirect", "valence_top_at": "near k = (0.44, 0, 0)", "conduction_bottom_at": "Γ", "least_direct_gap_eV": 5.1, "least_direct_gap_at": "near k = (0.53, 0, 0)", "band_gap_with_spin_orbit_eV": 4.8}, "structure": {"cell": {"a": 3.449, "b": 11.771, "c": 11.597}, "sites": [["K", "4c", 0, 0.102, 0.25], ["Na", "8f", 0, 0.3662, 0.0431], ["Li", "4c", 0, 0.8314, 0.25], ["H", "4a", 0, 0, 0], ["H", "4c", 0, 0.4105, 0.25], ["H", "8f", 0, 0.2589, 0.6218]], "relaxed_in": "r²SCAN", "starting_structure": "a calculated one from the Alexandria database"}, "ground_state": {"method": "r²SCAN", "program": "dft", "energy_above_hull_meV_per_atom": 18, "band_gap_eV": 4.29, "magnetic_order": "none"}, "notes_on_the_results": {"notes": ["Spin–orbit coupling doesn't change the gap in r²SCAN on this structure, and so is taken not to change HSE06's."]}, "run_times": {"this_property": ["HSE06 single point with band energies (16 atoms, 24 k-points, bands at 6 k-points): 6 s on 16 vCPUs (AMD EPYC).", "r²SCAN+SOC single point with band energies (16 atoms, 48 k-points, with a search for the band edges over many further k-points): 6 s on 16 vCPUs (AMD EPYC).", "Together these used 3.2 vCPU-minutes.", "Of these, the runs added for a study of the band edges with spin–orbit coupling (methods run: r²SCAN+SOC) used 96 vCPU-seconds.", "A calculation may also rest on runs that weren't added for it."]}}